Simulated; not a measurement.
{"formula": "C13H9ClFNO", "space_group": "Cc", "property": "electric field gradients and quadrupole couplings", "method": {"name": "r²SCAN+rVV10", "program": "dft", "known_error": "In our tests on 74 crystals, 83 quadrupole couplings of various elements lay typically 10% from the measured ones, and within 25% four times in five, though small ones can be far off."}, "notes": ["The gradients are for atoms at rest. Vzz is the tensor's principal value of largest size. A coupling is the size of eQVzz/h, for the isotope's tabulated quadrupole moment Q (Stone, IAEA, INDC(NDS)-0833, 2021). A site's number counts its element's sites in the structure's order.", "Our tests had no ²H, and no ¹⁴N in a molecule. Where water or a CH₃, NH₃ or NH₄ group turns, a measured coupling is an average, and can be far smaller.", "The remaining notes are on the crystal's structure and ground state.", "In a crystal of molecules, the gap in r²SCAN+rVV10 was typically 35 to 45% narrower than by G₀W₀ in our tests."], "values": {"sites": {"C1": {"Vzz_1e21_V_per_m2": -4.42, "asymmetry": 0.76}, "C2": {"Vzz_1e21_V_per_m2": 1.78, "asymmetry": 0.14}, "C3": {"Vzz_1e21_V_per_m2": 3.09, "asymmetry": 0.09}, "C4": {"Vzz_1e21_V_per_m2": 2.98, "asymmetry": 0.05}, "C5": {"Vzz_1e21_V_per_m2": 2.55, "asymmetry": 0.25}, "C6": {"Vzz_1e21_V_per_m2": 3.16, "asymmetry": 0.07}, "C7": {"Vzz_1e21_V_per_m2": -2.94, "asymmetry": 0.06}, "C8": {"Vzz_1e21_V_per_m2": 2.62, "asymmetry": 0.24}, "C9": {"Vzz_1e21_V_per_m2": 3.21, "asymmetry": 0.42}, "C10": {"Vzz_1e21_V_per_m2": 2.97, "asymmetry": 0.15}, "C11": {"Vzz_1e21_V_per_m2": 1.5, "asymmetry": 0.58}, "C12": {"Vzz_1e21_V_per_m2": 2.47, "asymmetry": 0.29}, "C13": {"Vzz_1e21_V_per_m2": -3.19, "asymmetry": 0.61}, "H1": {"Vzz_1e21_V_per_m2": 2.88, "asymmetry": 0.08, "isotope": "2H", "quadrupole_coupling_size_MHz": 0.199, "highest_NQR_line_MHz": 0.153}, "H2": {"Vzz_1e21_V_per_m2": 2.9, "asymmetry": 0.06, "isotope": "2H", "quadrupole_coupling_size_MHz": 0.2, "highest_NQR_line_MHz": 0.153}, "H3": {"Vzz_1e21_V_per_m2": 2.88, "asymmetry": 0.06, "isotope": "2H", "quadrupole_coupling_size_MHz": 0.199, "highest_NQR_line_MHz": 0.152}, "H4": {"Vzz_1e21_V_per_m2": 2.84, "asymmetry": 0.07, "isotope": "2H", "quadrupole_coupling_size_MHz": 0.196, "highest_NQR_line_MHz": 0.151}, "H5": {"Vzz_1e21_V_per_m2": 2.86, "asymmetry": 0.06, "isotope": "2H", "quadrupole_coupling_size_MHz": 0.198, "highest_NQR_line_MHz": 0.151}, "H6": {"Vzz_1e21_V_per_m2": 2.89, "asymmetry": 0.06, "isotope": "2H", "quadrupole_coupling_size_MHz": 0.2, "highest_NQR_line_MHz": 0.153}, "H7": {"Vzz_1e21_V_per_m2": 3.06, "asymmetry": 0.21, "isotope": "2H", "quadrupole_coupling_size_MHz": 0.212, "highest_NQR_line_MHz": 0.17}, "H8": {"Vzz_1e21_V_per_m2": 2.84, "asymmetry": 0.06, "isotope": "2H", "quadrupole_coupling_size_MHz": 0.197, "highest_NQR_line_MHz": 0.15}, "H9": {"Vzz_1e21_V_per_m2": 2.84, "asymmetry": 0.05, "isotope": "2H", "quadrupole_coupling_size_MHz": 0.196, "highest_NQR_line_MHz": 0.149}, "O": {"Vzz_1e21_V_per_m2": -14.5, "asymmetry": 0.37, "isotope": "17O", "quadrupole_coupling_size_MHz": 8.99, "highest_NQR_line_MHz": 2.63}, "N": {"Vzz_1e21_V_per_m2": -6.96, "asymmetry": 0.38, "isotope": "14N", "quadrupole_coupling_size_MHz": 3.44, "highest_NQR_line_MHz": 2.91}, "Cl": {"Vzz_1e21_V_per_m2": 36.1, "asymmetry": 0.14, "Vzz_axis": "towards a neighbouring C", "isotope": "35Cl", "quadrupole_coupling_size_MHz": 71.4, "highest_NQR_line_MHz": 35.8}, "F": {"Vzz_1e21_V_per_m2": 27.4, "asymmetry": 0.2}}}, "structure": {"cell": {"a": 22.357, "b": 5.341, "c": 9.589, "beta": 107.05}, "sites": [["C", "4a", 0, 0.0091, 0], ["C", "4a", 0.0136, 0.2095, 0.0955], ["C", "4a", 0.1427, 0.2285, 0.8411], ["C", "4a", 0.1459, 0.4223, 0.9399], ["C", "4a", 0.1954, 0.0867, 0.8464], ["C", "4a", 0.2025, 0.4759, 0.0442], ["C", "4a", 0.2518, 0.1404, 0.9515], ["C", "4a", 0.2555, 0.3357, 0.0504], ["C", "4a", 0.3478, 0.0873, 0.5727], ["C", "4a", 0.3909, 0.4237, 0.448], ["C", "4a", 0.4018, 0.2217, 0.5445], ["C", "4a", 0.4396, 0.4374, 0.9259], ["C", "4a", 0.4637, 0.159, 0.6179], ["H", "4a", 0.0616, 0.2615, 0.1505], ["H", "4a", 0.0988, 0.1878, 0.7593], ["H", "4a", 0.1047, 0.468, 0.4352], ["H", "4a", 0.1934, 0.0654, 0.2701], ["H", "4a", 0.2056, 0.3709, 0.6201], ["H", "4a", 0.3, 0.3786, 0.1295], ["H", "4a", 0.315, 0.0179, 0.3543], ["H", "4a", 0.3431, 0.4775, 0.3919], ["H", "4a", 0.4303, 0.2759, 0.855], ["O", "4a", 0.343, 0.0689, 0.6971], ["N", "4a", 0.3056, 0.0011, 0.9518], ["Cl", "4a", 0.4799, 0.0902, 0.2383], ["F", "4a", 0.0482, 0.1225, 0.4802]], "relaxed_in": "r²SCAN+rVV10", "starting_structure": "a measured one from the Crystallography Open Database"}, "ground_state": {"method": "r²SCAN+rVV10", "program": "dft", "energy_above_hull_meV_per_atom": 274, "magnetic_order": "none"}, "notes_on_the_results": {"notes": ["Among the atoms of Cl, Vzz lies along 2 different directions.", "By Löwdin's projections, Cl's p orbital along the axis of Vzz holds 1.26 electrons, and the two across it 1.93 each on average. These counts move charge from anions to cations, so they compare only between sites with like neighbours, and to about 0.03 electron. In our tests such counts followed large changes of a gradient, but not always those of about 10%.", "The remaining notes are on the crystal's structure and ground state.", "Its volume ends 6% smaller than in the measured structure from which it began. The calculation leaves out thermal and zero-point expansion."]}, "run_times": {"this_property": ["r²SCAN+rVV10 single point with electric field gradients (52 atoms, 80 k-points): 38 s on 16 vCPUs (Intel Xeon).", "r²SCAN+rVV10 single point (52 atoms, 80 k-points): 33 s on 16 vCPUs (AMD EPYC).", "Together these used 19 vCPU-minutes."]}}